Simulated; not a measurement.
{"material": "amorphous Mg₀.₆B₀.₄O₁.₂ on GaN", "family": "amorphous insulators on GaN and silicon carbide", "design": {"channel": "GaN", "host": "Mg", "guest": "B", "share": 0.4, "nitrogen": 0}, "what": "one periodic stack of amorphous Mg₀.₆B₀.₄O₁.₂ and GaN(0001), with two interfaces", "formula": "Ga120Mg39B26H18N120O87", "method": "Quenched from the melt with the learned potential PET-MAD, and partly relaxed in r²SCAN with the channel's inner planes held. The barriers use this stack's line-up, HSE06 edges for the channel, and dielectric-dependent PBE0 edges for the vibrating glass. The channel is two mirrored halves, whose backs are capped with hydrogen and face each other across a gap.", "check_against_measurements": {"summary": "Barriers for holes were compared with 18 photoemission values from three groups, mostly of simple oxides on GaN. A change of insulator within one group's values was 0.63 eV off, against 1.03 eV for predicting no change, but among the metal oxides alone it was hardly better than predicting no change. Barriers for electrons failed the same check (1.6 eV off, no better than no change), and oxynitrides, the interface's own dipole and the other properties are unchecked.", "properties": {"barrier for holes": {"bar": "missed, with an error in a change of 0.63 eV, where 0.5 was allowed and predicting no change gives 1.03", "least_change_taken_as_resolved": "0.65 eV"}}, "failed": {"barrier for electrons": "an error in a change of 1.63 eV, against a bar of 0.50 and 1.60 for predicting no change"}}, "known_limit": "Against 12 measured cases on GaN and SiC, ten of this method's conduction edges were within about 0.8 eV, as often high as low. MgO's was about 3 eV too low, and that of an oxide of Al and Ti 1.5 eV too high. So a change in the barrier for electrons between insulators was no better than predicting none.", "caveats": ["By our own rule, a cell is partly crystallised if its cations' strongest Bragg peak is over half a perfect crystal's. Glassy ones have 0.15 to 0.4 of it, and some lie between.", "The hybrid's gaps of these glasses can miss those of real films by about 2 eV either way. Silica's is 9.9 eV against a measured 8.9 (Afanas'ev and Stesmans, 2000), and MgO's barriers on GaN are 2.3 eV for holes and 0.1 for electrons, against a measured 1.2 and 2.8 (Supardan and colleagues, 2019)."], "why_null": "On GaN, this method put the conduction edge about 3 eV too low for MgO, and 1.5 eV too high for an oxide of Al and Ti, so it gives no barrier for electrons for insulators like those.", "against_photoemission": "This very pair wasn't compared. In the check's MgO on GaN, the insulator's conduction edge over the channel's valence edge is 2.91 eV below one group's measured value, and the barrier for holes is 1.12 eV above one group's measured value. This design may miss by another amount.", "quench_ps": 13.8, "partly_crystallised": false, "strongest_bragg_peak_of_the_cations": 0.155, "barriers_ev": {"electrons": null, "holes": 2.327}, "r2scan_gap_at_one_k_point_ev": 2.389, "largest_force_left_ev_angstrom": 0.058, "structure_from_learned_potential": {"lattice_angstrom": [[9.567, 5.524, 0.0], [-9.567, 5.524, 0.0], [0.0, 0.0, 48.405]], "sites_fractional": [["Ga", 0.0084, 0.5026, 0.5793], ["Ga", 0.1648, 0.8345, 0.5799], ["Ga", 0.9979, 0.9999, 0.5781], ["Ga", 0.1656, 0.3306, 0.5791], ["Ga", 0.3332, 0.6701, 0.5789], ["Ga", 0.3319, 0.1655, 0.5794], ["Ga", 0.5065, 0.5059, 0.5791], ["Ga", 0.669, 0.838, 0.5805], ["Ga", 0.4967, 0.0052, 0.5788], ["Ga", 0.6726, 0.3354, 0.5825], ["Ga", 0.8315, 0.6686, 0.5784], ["Ga", 0.8305, 0.1687, 0.5799], ["N", 0.169, 0.6701, 0.5658], ["N", 0.3274, 1.0, 0.5651], ["N", 0.1664, 0.1668, 0.5651], ["N", 0.3342, 0.5005, 0.5678], ["N", 0.4999, 0.8361, 0.567], ["N", 0.5025, 0.3349, 0.5683], ["N", 0.6678, 0.6718, 0.5651], ["N", 0.8336, 0.0032, 0.5663], ["N", 0.6673, 0.1703, 0.5658], ["N", 0.8393, 0.5033, 0.5674], ["N", 0.9975, 0.8339, 0.5661], ["N", 0.0008, 0.3331, 0.5663], ["Ga", 0.1668, 0.6674, 0.5258], ["Ga", 0.3324, 0.9999, 0.5257], ["Ga", 0.1668, 0.1665, 0.5255], ["Ga", 0.3335, 0.4999, 0.5264], ["Ga", 0.5004, 0.8341, 0.5264], ["Ga", 0.5008, 0.333, 0.5269], ["Ga", 0.6671, 0.6679, 0.5255], ["Ga", 0.8331, 0.0004, 0.5261], ["Ga", 0.6669, 0.1675, 0.5262], ["Ga", 0.8338, 0.4997, 0.5266], ["Ga", 0.0, 0.8334, 0.5259], ["Ga", 0.9996, 0.3328, 0.526], ["N", 0.0, 0.5, 0.5128], ["N", 0.1667, 0.8333, 0.5128], ["N", 0.0, 0.0, 0.5128], ["N", 0.1667, 0.3333, 0.5128], ["N", 0.3333, 0.6667, 0.5128], ["N", 0.3333, 0.1667, 0.5128], ["N", 0.5, 0.5, 0.5128], ["N", 0.6667, 0.8333, 0.5128], ["N", 0.5, 0.0, 0.5128], ["N", 0.6667, 0.3333, 0.5128], ["N", 0.8333, 0.6667, 0.5128], ["N", 0.8333, 0.1667, 0.5128], ["Ga", 0.0, 0.5, 0.4723], ["Ga", 0.1667, 0.8333, 0.4723], ["Ga", 0.0, 0.0, 0.4723], ["Ga", 0.1667, 0.3333, 0.4723], ["Ga", 0.3333, 0.6667, 0.4723], ["Ga", 0.3333, 0.1667, 0.4723], ["Ga", 0.5, 0.5, 0.4723], ["Ga", 0.6667, 0.8333, 0.4723], ["Ga", 0.5, 0.0, 0.4723], ["Ga", 0.6667, 0.3333, 0.4723], ["Ga", 0.8333, 0.6667, 0.4723], ["Ga", 0.8333, 0.1667, 0.4723], ["N", 0.1667, 0.6667, 0.4591], ["N", 0.3333, 1.0, 0.4591], ["N", 0.1667, 0.1667, 0.4591], ["N", 0.3333, 0.5, 0.4591], ["N", 0.5, 0.8333, 0.4591], ["N", 0.5, 0.3333, 0.4591], ["N", 0.6667, 0.6667, 0.4591], ["N", 0.8333, 1.0, 0.4591], ["N", 0.6667, 0.1667, 0.4591], ["N", 0.8333, 0.5, 0.4591], ["N", 0.0, 0.8333, 0.4591], ["N", 1.0, 0.3333, 0.4591], ["Ga", 0.1667, 0.6667, 0.4187], ["Ga", 0.3333, 1.0, 0.4187], ["Ga", 0.1667, 0.1667, 0.4187], ["Ga", 0.3333, 0.5, 0.4187], ["Ga", 0.5, 0.8333, 0.4187], ["Ga", 0.5, 0.3333, 0.4187], ["Ga", 0.6667, 0.6667, 0.4187], ["Ga", 0.8333, 1.0, 0.4187], ["Ga", 0.6667, 0.1667, 0.4187], ["Ga", 0.8333, 0.5, 0.4187], ["Ga", 0.0, 0.8333, 0.4187], ["Ga", 1.0, 0.3333, 0.4187], ["N", 0.0, 0.5, 0.4055], ["N", 0.1667, 0.8333, 0.4055], ["N", 0.0, 0.0, 0.4055], ["N", 0.1667, 0.3333, 0.4055], ["N", 0.3333, 0.6667, 0.4055], ["N", 0.3333, 0.1667, 0.4055], ["N", 0.5, 0.5, 0.4055], ["N", 0.6667, 0.8333, 0.4055], ["N", 0.5, 0.0, 0.4055], ["N", 0.6667, 0.3333, 0.4055], ["N", 0.8333, 0.6667, 0.4055], ["N", 0.8333, 0.1667, 0.4055], ["Ga", 0.0, 0.5, 0.365], ["Ga", 0.1667, 0.8333, 0.365], ["Ga", 0.0, 0.0, 0.365], ["Ga", 0.1667, 0.3333, 0.365], ["Ga", 0.3333, 0.6667, 0.365], ["Ga", 0.3333, 0.1667, 0.365], ["Ga", 0.5, 0.5, 0.365], ["Ga", 0.6667, 0.8333, 0.365], ["Ga", 0.5, 0.0, 0.365], ["Ga", 0.6667, 0.3333, 0.365], ["Ga", 0.8333, 0.6667, 0.365], ["Ga", 0.8333, 0.1667, 0.365], ["N", 0.1667, 0.6667, 0.3518], ["N", 0.3333, 1.0, 0.3518], ["N", 0.1667, 0.1667, 0.3518], ["N", 0.3333, 0.5, 0.3518], ["N", 0.5, 0.8333, 0.3518], ["N", 0.5, 0.3333, 0.3518], ["N", 0.6667, 0.6667, 0.3518], ["N", 0.8333, 1.0, 0.3518], ["N", 0.6667, 0.1667, 0.3518], ["N", 0.8333, 0.5, 0.3518], ["N", 0.0, 0.8333, 0.3518], ["N", 1.0, 0.3333, 0.3518], ["H", 0.3333, 1.0, 0.3307], ["H", 0.1667, 0.1667, 0.3307], ["H", 0.3333, 0.5, 0.3307], ["H", 0.5, 0.8333, 0.3307], ["H", 0.6667, 0.6667, 0.3307], ["H", 0.6667, 0.1667, 0.3307], ["H", 0.8333, 0.5, 0.3307], ["H", 0.0, 0.8333, 0.3307], ["H", 1.0, 0.3333, 0.3307], ["Ga", 0.0047, 0.5071, 0.9998], ["Ga", 0.1661, 0.8342, 0.0017], ["Ga", 0.999, 0.0036, 0.9992], ["Ga", 0.1648, 0.3315, 0.9967], ["Ga", 0.3351, 0.6674, 0.0074], ["Ga", 0.329, 0.1643, 0.0007], ["Ga", 0.5035, 0.5037, 0.9992], ["Ga", 0.6695, 0.8388, 0.0003], ["Ga", 0.4992, 0.0032, 0.9983], ["Ga", 0.6695, 0.3348, 0.001], ["Ga", 0.832, 0.6668, 0.9957], ["Ga", 0.8329, 0.1742, 0.0008], ["N", 0.1697, 0.67, 0.0149], ["N", 0.3331, 0.9994, 0.0137], ["N", 0.1648, 0.1688, 0.0136], ["N", 0.3318, 0.4979, 0.0127], ["N", 0.5002, 0.837, 0.0134], ["N", 0.5008, 0.3331, 0.0129], ["N", 0.6696, 0.6701, 0.0127], ["N", 0.8355, 0.0085, 0.0135], ["N", 0.6648, 0.1668, 0.0138], ["N", 0.836, 0.5051, 0.0124], ["N", 0.9961, 0.8328, 0.0122], ["N", 0.0042, 0.3398, 0.0125], ["Ga", 0.1655, 0.6669, 0.055], ["Ga", 0.3339, 0.0003, 0.0536], ["Ga", 0.166, 0.1667, 0.0533], ["Ga", 0.3328, 0.4969, 0.0538], ["Ga", 0.5021, 0.836, 0.0542], ["Ga", 0.5001, 0.333, 0.0533], ["Ga", 0.6679, 0.6669, 0.0528], ["Ga", 0.8345, 0.0016, 0.0535], ["Ga", 0.6665, 0.1666, 0.0538], ["Ga", 0.8338, 0.5018, 0.053], ["Ga", 0.998, 0.8329, 0.0528], ["Ga", 0.0014, 0.3343, 0.053], ["N", 0.0, 0.5, 0.0669], ["N", 0.1667, 0.8333, 0.0669], ["N", 0.0, 0.0, 0.0669], ["N", 0.1667, 0.3333, 0.0669], ["N", 0.3333, 0.6667, 0.0669], ["N", 0.3333, 0.1667, 0.0669], ["N", 0.5, 0.5, 0.0669], ["N", 0.6667, 0.8333, 0.0669], ["N", 0.5, 0.0, 0.0669], ["N", 0.6667, 0.3333, 0.0669], ["N", 0.8333, 0.6667, 0.0669], ["N", 0.8333, 0.1667, 0.0669], ["Ga", 0.0, 0.5, 0.1073], ["Ga", 0.1667, 0.8333, 0.1073], ["Ga", 0.0, 0.0, 0.1073], ["Ga", 0.1667, 0.3333, 0.1073], ["Ga", 0.3333, 0.6667, 0.1073], ["Ga", 0.3333, 0.1667, 0.1073], ["Ga", 0.5, 0.5, 0.1073], ["Ga", 0.6667, 0.8333, 0.1073], ["Ga", 0.5, 0.0, 0.1073], ["Ga", 0.6667, 0.3333, 0.1073], ["Ga", 0.8333, 0.6667, 0.1073], ["Ga", 0.8333, 0.1667, 0.1073], ["N", 0.1667, 0.6667, 0.1205], ["N", 0.3333, 1.0, 0.1205], ["N", 0.1667, 0.1667, 0.1205], ["N", 0.3333, 0.5, 0.1205], ["N", 0.5, 0.8333, 0.1205], ["N", 0.5, 0.3333, 0.1205], ["N", 0.6667, 0.6667, 0.1205], ["N", 0.8333, 1.0, 0.1205], ["N", 0.6667, 0.1667, 0.1205], ["N", 0.8333, 0.5, 0.1205], ["N", 0.0, 0.8333, 0.1205], ["N", 1.0, 0.3333, 0.1205], ["Ga", 0.1667, 0.6667, 0.161], ["Ga", 0.3333, 1.0, 0.161], ["Ga", 0.1667, 0.1667, 0.161], ["Ga", 0.3333, 0.5, 0.161], ["Ga", 0.5, 0.8333, 0.161], ["Ga", 0.5, 0.3333, 0.161], ["Ga", 0.6667, 0.6667, 0.161], ["Ga", 0.8333, 1.0, 0.161], ["Ga", 0.6667, 0.1667, 0.161], ["Ga", 0.8333, 0.5, 0.161], ["Ga", 0.0, 0.8333, 0.161], ["Ga", 1.0, 0.3333, 0.161], ["N", 0.0, 0.5, 0.1742], ["N", 0.1667, 0.8333, 0.1742], ["N", 0.0, 0.0, 0.1742], ["N", 0.1667, 0.3333, 0.1742], ["N", 0.3333, 0.6667, 0.1742], ["N", 0.3333, 0.1667, 0.1742], ["N", 0.5, 0.5, 0.1742], ["N", 0.6667, 0.8333, 0.1742], ["N", 0.5, 0.0, 0.1742], ["N", 0.6667, 0.3333, 0.1742], ["N", 0.8333, 0.6667, 0.1742], ["N", 0.8333, 0.1667, 0.1742], ["Ga", 0.0, 0.5, 0.2146], ["Ga", 0.1667, 0.8333, 0.2146], ["Ga", 0.0, 0.0, 0.2146], ["Ga", 0.1667, 0.3333, 0.2146], ["Ga", 0.3333, 0.6667, 0.2146], ["Ga", 0.3333, 0.1667, 0.2146], ["Ga", 0.5, 0.5, 0.2146], ["Ga", 0.6667, 0.8333, 0.2146], ["Ga", 0.5, 0.0, 0.2146], ["Ga", 0.6667, 0.3333, 0.2146], ["Ga", 0.8333, 0.6667, 0.2146], ["Ga", 0.8333, 0.1667, 0.2146], ["N", 0.1667, 0.6667, 0.2278], ["N", 0.3333, 1.0, 0.2278], ["N", 0.1667, 0.1667, 0.2278], ["N", 0.3333, 0.5, 0.2278], ["N", 0.5, 0.8333, 0.2278], ["N", 0.5, 0.3333, 0.2278], ["N", 0.6667, 0.6667, 0.2278], ["N", 0.8333, 1.0, 0.2278], ["N", 0.6667, 0.1667, 0.2278], ["N", 0.8333, 0.5, 0.2278], ["N", 0.0, 0.8333, 0.2278], ["N", 1.0, 0.3333, 0.2278], ["H", 0.3333, 1.0, 0.2489], ["H", 0.1667, 0.1667, 0.2489], ["H", 0.3333, 0.5, 0.2489], ["H", 0.5, 0.8333, 0.2489], ["H", 0.6667, 0.6667, 0.2489], ["H", 0.6667, 0.1667, 0.2489], ["H", 0.8333, 0.5, 0.2489], ["H", 0.0, 0.8333, 0.2489], ["H", 1.0, 0.3333, 0.2489], ["O", 0.7248, 0.0724, 0.9135], ["B", 0.7673, 0.1229, 0.7907], ["Mg", 0.8174, 0.2171, 0.6852], ["O", 0.0818, 0.0919, 0.7919], ["O", 0.4775, 0.3124, 0.9209], ["O", 0.1148, 0.781, 0.7632], ["Mg", 0.1468, 0.9721, 0.9424], ["B", 0.7195, 0.431, 0.7284], ["O", 0.6723, 0.2668, 0.6756], ["O", 0.1205, 0.0754, 0.7009], ["Mg", 0.807, 0.0113, 0.639], ["O", 0.456, 0.8188, 0.9074], ["O", 0.9922, 0.6678, 0.8502], ["Mg", 0.5094, 0.6967, 0.635], ["Mg", 0.3972, 0.1668, 0.8905], ["B", 0.5165, 0.951, 0.6714], ["Mg", 0.0803, 0.2666, 0.7999], ["Mg", 0.9189, 0.6637, 0.9164], ["Mg", 0.3405, 0.324, 0.9465], ["O", 0.4337, 0.2558, 0.8175], ["O", 0.8207, 0.1724, 0.8564], ["O", 0.98, 0.0772, 0.905], ["O", 0.9035, 0.2207, 0.7843], ["O", 0.6028, 0.8424, 0.8668], ["Mg", 0.9435, 0.8107, 0.8393], ["B", 0.9619, 0.9505, 0.8972], ["O", 0.3107, 0.9269, 0.7318], ["Mg", 0.5648, 0.9045, 0.8311], ["Mg", 0.6507, 0.3731, 0.8859], ["O", 0.0785, 0.4996, 0.6156], ["O", 0.7357, 0.5667, 0.8991], ["O", 0.94, 0.8759, 0.6779], ["O", 0.1526, 0.8115, 0.9636], ["O", 0.6726, 0.7417, 0.7618], ["Mg", 0.8448, 0.3559, 0.7734], ["O", 0.5135, 0.658, 0.6744], ["Mg", 0.2888, 0.1562, 0.7899], ["B", 0.4716, 0.7176, 0.693], ["O", 0.493, 0.7398, 0.8025], ["Mg", 0.7105, 0.7154, 0.8784], ["O", 0.6775, 0.8626, 0.9639], ["Mg", 0.9067, 0.6997, 0.7016], ["Mg", 0.8076, 0.0311, 0.8805], ["O", 0.471, 0.3216, 0.8647], ["Mg", 0.5428, 0.4871, 0.6854], ["Mg", 0.6405, 0.16, 0.6352], ["O", 0.0175, 0.0235, 0.6181], ["O", 0.6715, 0.8485, 0.6181], ["Mg", 0.8541, 0.4951, 0.8316], ["O", 0.9019, 0.8995, 0.8712], ["O", 0.4952, 0.4895, 0.9624], ["O", 0.1756, 0.6917, 0.8198], ["Mg", 0.9839, 0.1642, 0.9425], ["O", 0.4523, 0.8288, 0.6882], ["O", 0.04, 0.5557, 0.9632], ["Mg", 0.5329, 0.158, 0.8105], ["Mg", 0.3685, 0.5435, 0.8119], ["O", 0.7018, 0.3485, 0.6193], ["Mg", 0.9029, 0.6768, 0.7686], ["B", 0.1931, 0.6024, 0.6298], ["Mg", 0.4907, 0.0512, 0.7529], ["O", 0.7248, 0.9971, 0.8028], ["Mg", 0.4535, 0.1351, 0.9404], ["O", 0.6312, 0.283, 0.7238], ["O", 0.2939, 0.0093, 0.9139], ["B", 0.7147, 0.1939, 0.8504], ["B", 0.4689, 0.3484, 0.8378], ["O", 0.4668, 0.2721, 0.6899], ["O", 0.1713, 0.9441, 0.6669], ["Mg", 0.2712, 0.8694, 0.6915], ["O", 0.9535, 0.4125, 0.6667], ["O", 0.5116, 0.4928, 0.8304], ["O", 0.0995, 0.7514, 0.7139], ["O", 0.8469, 0.225, 0.9625], ["O", 0.9565, 0.6263, 0.665], ["O", 0.6494, 0.0125, 0.6624], ["B", 0.5841, 0.2689, 0.6953], ["O", 0.825, 0.1739, 0.6177], ["B", 0.0383, 0.9611, 0.8008], ["O", 0.2704, 0.1456, 0.6172], ["O", 0.8681, 0.7675, 0.7367], ["O", 0.3648, 0.5007, 0.7537], ["O", 0.5915, 0.9488, 0.744], ["O", 0.1519, 0.8266, 0.617], ["B", 0.6781, 0.5894, 0.629], ["O", 0.1056, 0.6888, 0.9219], ["O", 0.9749, 0.8627, 0.9154], ["O", 0.5069, 0.0159, 0.9609], ["B", 0.1353, 0.7238, 0.8468], ["O", 0.1265, 0.9396, 0.8181], ["O", 0.6627, 0.7981, 0.9098], ["O", 0.1716, 0.6251, 0.6572], ["O", 0.9866, 0.999, 0.9612], ["O", 0.2869, 0.359, 0.7923], ["O", 0.7277, 0.5296, 0.8089], ["Mg", 0.2232, 0.8618, 0.7965], ["O", 0.3068, 0.1425, 0.9633], ["B", 0.083, 0.969, 0.6822], ["O", 0.3266, 0.2613, 0.7528], ["O", 0.148, 0.2756, 0.6175], ["Mg", 0.2819, 0.8322, 0.9021], ["B", 0.6997, 0.1789, 0.9095], ["Mg", 0.7764, 0.4468, 0.6539], ["B", 0.5642, 0.817, 0.8944], ["B", 0.0276, 0.5546, 0.6641], ["O", 0.716, 0.5166, 0.7084], ["Mg", 0.9228, 0.0386, 0.6987], ["Mg", 0.8086, 0.8312, 0.9435], ["O", 0.6752, 0.174, 0.7835], ["Mg", 0.5853, 0.9232, 0.939], ["O", 0.9698, 0.5044, 0.7997], ["O", 0.3266, 0.6639, 0.619], ["O", 0.4275, 0.9985, 0.6674], ["Mg", 0.3092, 0.9968, 0.6352], ["O", 0.4337, 0.6646, 0.7202], ["B", 0.3268, 0.3694, 0.7656], ["O", 0.1594, 0.4704, 0.8139], ["O", 0.9104, 0.8418, 0.7967], ["O", 0.8015, 0.1215, 0.7194], ["Mg", 0.3029, 0.2271, 0.7125], ["B", 0.3829, 0.523, 0.7255], ["Mg", 0.505, 0.7555, 0.7605], ["O", 0.1622, 0.311, 0.959], ["B", 0.1734, 0.8205, 0.7373], ["O", 0.7321, 0.3304, 0.8514], ["Mg", 0.9973, 0.8001, 0.6412], ["O", 0.6739, 0.5485, 0.6552], ["O", 0.6995, 0.3366, 0.9624], ["O", 0.2372, 0.8046, 0.8633], ["O", 0.8106, 0.6697, 0.617], ["B", 0.1022, 0.6819, 0.9502], ["O", 0.5837, 0.171, 0.8984], ["O", 0.3627, 0.4286, 0.7067], ["B", 0.7682, 0.7987, 0.7412], ["O", 0.814, 0.6586, 0.9567], ["B", 0.1465, 0.1482, 0.619], ["O", 0.5851, 0.0866, 0.841], ["B", 0.6576, 0.5747, 0.8243], ["Mg", 0.6365, 0.4876, 0.9388], ["Mg", 0.7192, 0.8174, 0.7995], ["O", 0.55, 0.5547, 0.6165], ["B", 0.7858, 0.2945, 0.9501], ["O", 0.7968, 0.3122, 0.9214], ["B", 0.1002, 0.5501, 0.8104], ["Mg", 0.0015, 0.3019, 0.6384], ["O", 0.3817, 0.0364, 0.7858], ["O", 0.9326, 0.1503, 0.6668], ["B", 0.713, 0.9945, 0.73], ["O", 0.8073, 0.4772, 0.7505], ["O", 0.4775, 0.0433, 0.6139], ["O", 0.7631, 0.8994, 0.7238], ["O", 0.7235, 0.7051, 0.8364]]}, "structure_after_r2scan": {"lattice_angstrom": [[9.567, 5.524, 0.0], [-9.567, 5.524, 0.0], [0.0, 0.0, 48.405]], "sites_fractional": [["Ga", 0.0087, 0.5013, 0.5794], ["Ga", 0.1646, 0.8328, 0.5801], ["Ga", 0.9975, 0.9982, 0.5781], ["Ga", 0.1659, 0.3294, 0.5791], ["Ga", 0.3332, 0.6686, 0.579], ["Ga", 0.3315, 0.1641, 0.5794], ["Ga", 0.5067, 0.5044, 0.5792], ["Ga", 0.6687, 0.8362, 0.5803], ["Ga", 0.4961, 0.0028, 0.579], ["Ga", 0.6727, 0.3339, 0.5823], ["Ga", 0.8318, 0.6669, 0.5785], ["Ga", 0.8304, 0.1672, 0.58], ["N", 0.1692, 0.6687, 0.5658], ["N", 0.3276, 0.999, 0.5653], ["N", 0.1661, 0.1654, 0.5652], ["N", 0.3345, 0.4992, 0.5679], ["N", 0.4997, 0.8344, 0.5669], ["N", 0.5022, 0.3334, 0.5683], ["N", 0.6682, 0.6702, 0.5651], ["N", 0.8336, 0.0019, 0.5664], ["N", 0.6668, 0.1683, 0.5659], ["N", 0.8395, 0.5019, 0.5674], ["N", 0.9976, 0.8327, 0.5662], ["N", 0.001, 0.3319, 0.5664], ["Ga", 0.1669, 0.6673, 0.5258], ["Ga", 0.3324, 0.9998, 0.5258], ["Ga", 0.1668, 0.1664, 0.5255], ["Ga", 0.3335, 0.4998, 0.5264], ["Ga", 0.5003, 0.834, 0.5264], ["Ga", 0.5007, 0.3329, 0.5269], ["Ga", 0.6672, 0.6679, 0.5256], ["Ga", 0.8331, 0.0004, 0.5261], ["Ga", 0.6668, 0.1672, 0.5262], ["Ga", 0.834, 0.4997, 0.5266], ["Ga", 1.0, 0.8333, 0.5259], ["Ga", 0.9996, 0.3327, 0.5261], ["N", 0.0, 0.5, 0.5128], ["N", 0.1667, 0.8333, 0.5128], ["N", 0.0, 0.0, 0.5128], ["N", 0.1667, 0.3333, 0.5128], ["N", 0.3333, 0.6667, 0.5128], ["N", 0.3333, 0.1667, 0.5128], ["N", 0.5, 0.5, 0.5128], ["N", 0.6667, 0.8333, 0.5128], ["N", 0.5, 0.0, 0.5128], ["N", 0.6667, 0.3333, 0.5128], ["N", 0.8333, 0.6667, 0.5128], ["N", 0.8333, 0.1667, 0.5128], ["Ga", 0.0, 0.5, 0.4723], ["Ga", 0.1667, 0.8333, 0.4723], ["Ga", 0.0, 0.0, 0.4723], ["Ga", 0.1667, 0.3333, 0.4723], ["Ga", 0.3333, 0.6667, 0.4723], ["Ga", 0.3333, 0.1667, 0.4723], ["Ga", 0.5, 0.5, 0.4723], ["Ga", 0.6667, 0.8333, 0.4723], ["Ga", 0.5, 0.0, 0.4723], ["Ga", 0.6667, 0.3333, 0.4723], ["Ga", 0.8333, 0.6667, 0.4723], ["Ga", 0.8333, 0.1667, 0.4723], ["N", 0.1667, 0.6667, 0.4591], ["N", 0.3333, 1.0, 0.4591], ["N", 0.1667, 0.1667, 0.4591], ["N", 0.3333, 0.5, 0.4591], ["N", 0.5, 0.8333, 0.4591], ["N", 0.5, 0.3333, 0.4591], ["N", 0.6667, 0.6667, 0.4591], ["N", 0.8333, 1.0, 0.4591], ["N", 0.6667, 0.1667, 0.4591], ["N", 0.8333, 0.5, 0.4591], ["N", 0.0, 0.8333, 0.4591], ["N", 1.0, 0.3333, 0.4591], ["Ga", 0.1667, 0.6667, 0.4187], ["Ga", 0.3333, 1.0, 0.4187], ["Ga", 0.1667, 0.1667, 0.4187], ["Ga", 0.3333, 0.5, 0.4187], ["Ga", 0.5, 0.8333, 0.4187], ["Ga", 0.5, 0.3333, 0.4187], ["Ga", 0.6667, 0.6667, 0.4187], ["Ga", 0.8333, 1.0, 0.4187], ["Ga", 0.6667, 0.1667, 0.4187], ["Ga", 0.8333, 0.5, 0.4187], ["Ga", 0.0, 0.8333, 0.4187], ["Ga", 1.0, 0.3333, 0.4187], ["N", 0.0, 0.5, 0.4055], ["N", 0.1667, 0.8333, 0.4055], ["N", 0.0, 0.0, 0.4055], ["N", 0.1667, 0.3333, 0.4055], ["N", 0.3333, 0.6667, 0.4055], ["N", 0.3333, 0.1667, 0.4055], ["N", 0.5, 0.5, 0.4055], ["N", 0.6667, 0.8333, 0.4055], ["N", 0.5, 0.0, 0.4055], ["N", 0.6667, 0.3333, 0.4055], ["N", 0.8333, 0.6667, 0.4055], ["N", 0.8333, 0.1667, 0.4055], ["Ga", 0.0, 0.5, 0.365], ["Ga", 0.1667, 0.8333, 0.365], ["Ga", 0.0, 0.0, 0.365], ["Ga", 0.1667, 0.3333, 0.365], ["Ga", 0.3333, 0.6667, 0.365], ["Ga", 0.3333, 0.1667, 0.365], ["Ga", 0.5, 0.5, 0.365], ["Ga", 0.6667, 0.8333, 0.365], ["Ga", 0.5, 0.0, 0.365], ["Ga", 0.6667, 0.3333, 0.365], ["Ga", 0.8333, 0.6667, 0.365], ["Ga", 0.8333, 0.1667, 0.365], ["N", 0.1667, 0.6667, 0.3518], ["N", 0.3333, 1.0, 0.3518], ["N", 0.1667, 0.1667, 0.3518], ["N", 0.3333, 0.5, 0.3518], ["N", 0.5, 0.8333, 0.3518], ["N", 0.5, 0.3333, 0.3518], ["N", 0.6667, 0.6667, 0.3518], ["N", 0.8333, 1.0, 0.3518], ["N", 0.6667, 0.1667, 0.3518], ["N", 0.8333, 0.5, 0.3518], ["N", 0.0, 0.8333, 0.3518], ["N", 1.0, 0.3333, 0.3518], ["H", 0.3333, 1.0, 0.3307], ["H", 0.1667, 0.1667, 0.3307], ["H", 0.3333, 0.5, 0.3307], ["H", 0.5, 0.8333, 0.3307], ["H", 0.6667, 0.6667, 0.3307], ["H", 0.6667, 0.1667, 0.3307], ["H", 0.8333, 0.5, 0.3307], ["H", 0.0, 0.8333, 0.3307], ["H", 1.0, 0.3333, 0.3307], ["Ga", 0.0039, 0.5049, 0.0001], ["Ga", 0.1652, 0.8318, 0.0017], ["Ga", 0.9979, 0.0012, 0.9992], ["Ga", 0.1637, 0.3293, 0.9967], ["Ga", 0.334, 0.666, 0.0075], ["Ga", 0.3278, 0.1619, 0.0005], ["Ga", 0.5022, 0.5014, 0.9991], ["Ga", 0.6686, 0.8366, 0.0007], ["Ga", 0.4985, 0.0011, 0.9986], ["Ga", 0.669, 0.333, 0.0012], ["Ga", 0.8309, 0.6641, 0.9959], ["Ga", 0.8322, 0.1725, 0.0008], ["N", 0.1687, 0.6682, 0.015], ["N", 0.3322, 0.9974, 0.0136], ["N", 0.1641, 0.1667, 0.0135], ["N", 0.3311, 0.4964, 0.0125], ["N", 0.4997, 0.8353, 0.0136], ["N", 0.4999, 0.3308, 0.0128], ["N", 0.6686, 0.6675, 0.0127], ["N", 0.8349, 0.0069, 0.0135], ["N", 0.6643, 0.1652, 0.0139], ["N", 0.8354, 0.5031, 0.0126], ["N", 0.9957, 0.831, 0.0123], ["N", 0.0034, 0.3378, 0.0126], ["Ga", 0.1653, 0.6669, 0.055], ["Ga", 0.3337, 0.0001, 0.0535], ["Ga", 0.1659, 0.1665, 0.0532], ["Ga", 0.3327, 0.4966, 0.0537], ["Ga", 0.502, 0.8359, 0.0542], ["Ga", 0.4999, 0.3326, 0.0532], ["Ga", 0.6678, 0.6665, 0.0529], ["Ga", 0.8345, 0.0016, 0.0535], ["Ga", 0.6664, 0.1664, 0.0538], ["Ga", 0.8336, 0.5016, 0.0531], ["Ga", 0.9979, 0.8326, 0.0528], ["Ga", 0.0013, 0.334, 0.053], ["N", 0.0, 0.5, 0.0669], ["N", 0.1667, 0.8333, 0.0669], ["N", 0.0, 0.0, 0.0669], ["N", 0.1667, 0.3333, 0.0669], ["N", 0.3333, 0.6667, 0.0669], ["N", 0.3333, 0.1667, 0.0669], ["N", 0.5, 0.5, 0.0669], ["N", 0.6667, 0.8333, 0.0669], ["N", 0.5, 0.0, 0.0669], ["N", 0.6667, 0.3333, 0.0669], ["N", 0.8333, 0.6667, 0.0669], ["N", 0.8333, 0.1667, 0.0669], ["Ga", 0.0, 0.5, 0.1073], ["Ga", 0.1667, 0.8333, 0.1073], ["Ga", 0.0, 0.0, 0.1073], ["Ga", 0.1667, 0.3333, 0.1073], ["Ga", 0.3333, 0.6667, 0.1073], ["Ga", 0.3333, 0.1667, 0.1073], ["Ga", 0.5, 0.5, 0.1073], ["Ga", 0.6667, 0.8333, 0.1073], ["Ga", 0.5, 0.0, 0.1073], ["Ga", 0.6667, 0.3333, 0.1073], ["Ga", 0.8333, 0.6667, 0.1073], ["Ga", 0.8333, 0.1667, 0.1073], ["N", 0.1667, 0.6667, 0.1205], ["N", 0.3333, 1.0, 0.1205], ["N", 0.1667, 0.1667, 0.1205], ["N", 0.3333, 0.5, 0.1205], ["N", 0.5, 0.8333, 0.1205], ["N", 0.5, 0.3333, 0.1205], ["N", 0.6667, 0.6667, 0.1205], ["N", 0.8333, 1.0, 0.1205], ["N", 0.6667, 0.1667, 0.1205], ["N", 0.8333, 0.5, 0.1205], ["N", 0.0, 0.8333, 0.1205], ["N", 1.0, 0.3333, 0.1205], ["Ga", 0.1667, 0.6667, 0.161], ["Ga", 0.3333, 1.0, 0.161], ["Ga", 0.1667, 0.1667, 0.161], ["Ga", 0.3333, 0.5, 0.161], ["Ga", 0.5, 0.8333, 0.161], ["Ga", 0.5, 0.3333, 0.161], ["Ga", 0.6667, 0.6667, 0.161], ["Ga", 0.8333, 1.0, 0.161], ["Ga", 0.6667, 0.1667, 0.161], ["Ga", 0.8333, 0.5, 0.161], ["Ga", 0.0, 0.8333, 0.161], ["Ga", 1.0, 0.3333, 0.161], ["N", 0.0, 0.5, 0.1742], ["N", 0.1667, 0.8333, 0.1742], ["N", 0.0, 0.0, 0.1742], ["N", 0.1667, 0.3333, 0.1742], ["N", 0.3333, 0.6667, 0.1742], ["N", 0.3333, 0.1667, 0.1742], ["N", 0.5, 0.5, 0.1742], ["N", 0.6667, 0.8333, 0.1742], ["N", 0.5, 0.0, 0.1742], ["N", 0.6667, 0.3333, 0.1742], ["N", 0.8333, 0.6667, 0.1742], ["N", 0.8333, 0.1667, 0.1742], ["Ga", 0.0, 0.5, 0.2146], ["Ga", 0.1667, 0.8333, 0.2146], ["Ga", 0.0, 0.0, 0.2146], ["Ga", 0.1667, 0.3333, 0.2146], ["Ga", 0.3333, 0.6667, 0.2146], ["Ga", 0.3333, 0.1667, 0.2146], ["Ga", 0.5, 0.5, 0.2146], ["Ga", 0.6667, 0.8333, 0.2146], ["Ga", 0.5, 0.0, 0.2146], ["Ga", 0.6667, 0.3333, 0.2146], ["Ga", 0.8333, 0.6667, 0.2146], ["Ga", 0.8333, 0.1667, 0.2146], ["N", 0.1667, 0.6667, 0.2278], ["N", 0.3333, 1.0, 0.2278], ["N", 0.1667, 0.1667, 0.2278], ["N", 0.3333, 0.5, 0.2278], ["N", 0.5, 0.8333, 0.2278], ["N", 0.5, 0.3333, 0.2278], ["N", 0.6667, 0.6667, 0.2278], ["N", 0.8333, 1.0, 0.2278], ["N", 0.6667, 0.1667, 0.2278], ["N", 0.8333, 0.5, 0.2278], ["N", 0.0, 0.8333, 0.2278], ["N", 1.0, 0.3333, 0.2278], ["H", 0.3333, 1.0, 0.2489], ["H", 0.1667, 0.1667, 0.2489], ["H", 0.3333, 0.5, 0.2489], ["H", 0.5, 0.8333, 0.2489], ["H", 0.6667, 0.6667, 0.2489], ["H", 0.6667, 0.1667, 0.2489], ["H", 0.8333, 0.5, 0.2489], ["H", 0.0, 0.8333, 0.2489], ["H", 1.0, 0.3333, 0.2489], ["O", 0.721, 0.0634, 0.9142], ["B", 0.7669, 0.1131, 0.7915], ["Mg", 0.8155, 0.2062, 0.6848], ["O", 0.0868, 0.0839, 0.7917], ["O", 0.4765, 0.3027, 0.9207], ["O", 0.1139, 0.7687, 0.7642], ["Mg", 0.1411, 0.9641, 0.9425], ["B", 0.717, 0.4214, 0.7286], ["O", 0.6744, 0.2623, 0.6757], ["O", 0.1228, 0.0695, 0.7008], ["Mg", 0.8105, 0.0064, 0.6385], ["O", 0.4514, 0.8084, 0.9081], ["O", 0.9875, 0.6563, 0.8505], ["Mg", 0.5099, 0.6928, 0.635], ["Mg", 0.392, 0.1526, 0.89], ["B", 0.519, 0.9484, 0.6719], ["Mg", 0.0815, 0.2573, 0.7987], ["Mg", 0.915, 0.6557, 0.9161], ["Mg", 0.3378, 0.3169, 0.9461], ["O", 0.4358, 0.2497, 0.8171], ["O", 0.8128, 0.1651, 0.8581], ["O", 0.977, 0.0699, 0.9054], ["O", 0.9026, 0.2081, 0.7839], ["O", 0.5973, 0.8304, 0.8675], ["Mg", 0.941, 0.8021, 0.8398], ["B", 0.9587, 0.9432, 0.8974], ["O", 0.3109, 0.9138, 0.7329], ["Mg", 0.5597, 0.8928, 0.832], ["Mg", 0.6397, 0.3627, 0.887], ["O", 0.0778, 0.4979, 0.6158], ["O", 0.7309, 0.5584, 0.8993], ["O", 0.9408, 0.8672, 0.6788], ["O", 0.1493, 0.8049, 0.9636], ["O", 0.6732, 0.7355, 0.7627], ["Mg", 0.8427, 0.3439, 0.7735], ["O", 0.5188, 0.6568, 0.6745], ["Mg", 0.2933, 0.1513, 0.7891], ["B", 0.476, 0.715, 0.6932], ["O", 0.4908, 0.7314, 0.8029], ["Mg", 0.7052, 0.7068, 0.8785], ["O", 0.6737, 0.8545, 0.9643], ["Mg", 0.9068, 0.6905, 0.7027], ["Mg", 0.8037, 0.0228, 0.8811], ["O", 0.4606, 0.3091, 0.8646], ["Mg", 0.5446, 0.4839, 0.6852], ["Mg", 0.6409, 0.1547, 0.635], ["O", 0.0158, 0.0218, 0.618], ["O", 0.6712, 0.8447, 0.6179], ["Mg", 0.8478, 0.483, 0.8321], ["O", 0.8985, 0.8924, 0.8715], ["O", 0.4924, 0.4808, 0.9624], ["O", 0.1709, 0.6791, 0.8201], ["Mg", 0.9804, 0.1582, 0.9427], ["O", 0.4553, 0.8253, 0.6885], ["O", 0.0393, 0.5493, 0.9634], ["Mg", 0.5319, 0.149, 0.8111], ["Mg", 0.3668, 0.5354, 0.8121], ["O", 0.7001, 0.3427, 0.6192], ["Mg", 0.8997, 0.6639, 0.77], ["B", 0.1933, 0.5992, 0.6299], ["Mg", 0.4915, 0.0424, 0.7532], ["O", 0.7248, 0.9894, 0.8044], ["Mg", 0.4462, 0.1233, 0.9403], ["O", 0.6268, 0.2741, 0.7237], ["O", 0.287, 0.9983, 0.914], ["B", 0.7054, 0.1831, 0.8514], ["B", 0.4657, 0.3395, 0.8378], ["O", 0.4684, 0.2693, 0.689], ["O", 0.1716, 0.934, 0.6676], ["Mg", 0.273, 0.8618, 0.6924], ["O", 0.9563, 0.405, 0.667], ["O", 0.5109, 0.4846, 0.8308], ["O", 0.0996, 0.7404, 0.7147], ["O", 0.8443, 0.2203, 0.9625], ["O", 0.9562, 0.6175, 0.6655], ["O", 0.6518, 0.0095, 0.6627], ["B", 0.584, 0.2635, 0.695], ["O", 0.8258, 0.1703, 0.6179], ["B", 0.0403, 0.9532, 0.8014], ["O", 0.2685, 0.1401, 0.6173], ["O", 0.8688, 0.7573, 0.7379], ["O", 0.364, 0.4943, 0.7533], ["O", 0.5952, 0.9425, 0.7448], ["O", 0.1515, 0.8221, 0.6171], ["B", 0.6797, 0.5849, 0.6291], ["O", 0.101, 0.6805, 0.9221], ["O", 0.97, 0.8541, 0.9155], ["O", 0.5038, 0.0092, 0.9612], ["B", 0.1305, 0.7114, 0.8471], ["O", 0.1258, 0.9292, 0.819], ["O", 0.6592, 0.7885, 0.9104], ["O", 0.1726, 0.6196, 0.6575], ["O", 0.9825, 0.9924, 0.9613], ["O", 0.2897, 0.3518, 0.7919], ["O", 0.7282, 0.5254, 0.8088], ["Mg", 0.2241, 0.8531, 0.7973], ["O", 0.3027, 0.1353, 0.9632], ["B", 0.0839, 0.9607, 0.6828], ["O", 0.3295, 0.2564, 0.752], ["O", 0.1491, 0.2734, 0.6175], ["Mg", 0.2776, 0.8219, 0.9022], ["B", 0.6936, 0.168, 0.9097], ["Mg", 0.7771, 0.4408, 0.6538], ["B", 0.5596, 0.8064, 0.8952], ["B", 0.0286, 0.5469, 0.6645], ["O", 0.7152, 0.5087, 0.7088], ["Mg", 0.9247, 0.0311, 0.6989], ["Mg", 0.8041, 0.8229, 0.9437], ["O", 0.675, 0.1648, 0.7846], ["Mg", 0.5811, 0.9147, 0.9396], ["O", 0.9639, 0.4914, 0.8003], ["O", 0.3268, 0.6606, 0.619], ["O", 0.4296, 0.9959, 0.6683], ["Mg", 0.3091, 0.9915, 0.6358], ["O", 0.4393, 0.6612, 0.7203], ["B", 0.3286, 0.3635, 0.7651], ["O", 0.157, 0.4597, 0.8128], ["O", 0.9105, 0.8362, 0.7975], ["O", 0.8024, 0.1153, 0.7195], ["Mg", 0.3049, 0.2237, 0.7118], ["B", 0.385, 0.5186, 0.7253], ["Mg", 0.5052, 0.7485, 0.7612], ["O", 0.1599, 0.304, 0.9591], ["B", 0.1729, 0.8082, 0.7382], ["O", 0.7202, 0.3187, 0.8516], ["Mg", 0.9972, 0.7903, 0.6419], ["O", 0.676, 0.5437, 0.6553], ["O", 0.6993, 0.3343, 0.9627], ["O", 0.2329, 0.7926, 0.8635], ["O", 0.812, 0.6649, 0.6171], ["B", 0.0988, 0.6749, 0.9503], ["O", 0.5773, 0.1572, 0.8981], ["O", 0.3631, 0.4248, 0.7061], ["B", 0.7709, 0.792, 0.7424], ["O", 0.8112, 0.652, 0.957], ["B", 0.1459, 0.1451, 0.619], ["O", 0.5775, 0.0733, 0.8418], ["B", 0.6562, 0.5675, 0.8245], ["Mg", 0.6352, 0.4783, 0.9395], ["Mg", 0.7193, 0.8107, 0.8003], ["O", 0.5514, 0.551, 0.6168], ["B", 0.7822, 0.2886, 0.9502], ["O", 0.7878, 0.3026, 0.9214], ["B", 0.0959, 0.5384, 0.8104], ["Mg", 0.0028, 0.2962, 0.6387], ["O", 0.3816, 0.0277, 0.7861], ["O", 0.9338, 0.1421, 0.6668], ["B", 0.7169, 0.9888, 0.7309], ["O", 0.8048, 0.4655, 0.7508], ["O", 0.4767, 0.0344, 0.6145], ["O", 0.7708, 0.8963, 0.7253], ["O", 0.7213, 0.6973, 0.8368]]}, "definitions": "The barrier for holes is the channel's valence edge less the insulator's, and that for electrons is the insulator's conduction edge less the channel's. By our own rule, the glass's valence edge passes over one filled level for every 20 anions, which in oxides usually puts it 0.2 to 0.7 eV under the highest, and with nitrogen can put it further. Its conduction edge passes over up to as many empty levels that are spread over fewer than ten atoms.", "run_times": ["r²SCAN and HSE06 on the channel's crystal (4 atoms): 11 s on 16 vCPUs (Intel Xeon).", "melt, quench and vibrations of the glass with PET-MAD, 6 runs (132 atoms): 3,853 to 4,611 s each on 4 vCPUs (AMD EPYC).", "r²SCAN relaxation of the glass in the DFT code, 6 runs (132 atoms): 146 to 517 s each on 16 vCPUs (AMD EPYC, Intel Xeon).", "levels of the glass in the DFT code, once with HSE06 and twice with dielectric-dependent PBE0, 6 runs (132 atoms): 343 to 592 s each on 16 vCPUs (Intel Xeon).", "melt and quench of the insulator on the channel with PET-MAD, 10 runs (320 atoms): 1,095 to 2,687 s each on 16 vCPUs (AMD EPYC, Intel Xeon).", "r²SCAN relaxation of the stack in the DFT code, 10 runs (410 atoms): 378 to 1,210 s each on 16 vCPUs (AMD EPYC, Intel Xeon)."]}